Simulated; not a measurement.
{"series": "on α-cristobalite SiO₂(101) with 4.9 single silanols per nm²: first GeCl₄ binds at O–H and loses Cl as HCl; then H₂O replaces the grafted group's Cl with OH, releasing HCl (three times); and in this step M(NMe₂)₄ binds at the grafted group's O–H and loses NMe₂ as HNMe₂", "what_changes": "the central atom M", "about": "These values are gathered from the members' own records, and the series may have further members that aren't given here. A pair of members is compared in the methods that have both. The methods disagree on it if two put it in opposite orders, each by more than any stated margin, and it's otherwise too close to tell if one is within that margin. Signs are counted likewise. A percentage is null where the mean size is within the margin. Agreement between methods doesn't show that they're right.", "quantities": [{"quantity": "the adsorption energy, in eV", "methods_and_checks": [{"for": ["Sn"], "about": "Plane-wave PAW DFT on slabs in VASP 6.6.1, with no zero-point terms. A learned potential proposed the structures, r²SCAN+rVV10 converged them, and any other method is a single point on those. This sort of step missed our check against measurements. Against 4 measured apparent activation energies, of silanes with silica's OH and of water with Al–CH₃, with zero-point terms added, r²SCAN+rVV10 was off by 0.27 eV on average (31% of their mean size), and too low in 2. On the same structures the error was 0.26 eV (30%) in HSE06-D3(BJ), 0.28 eV (33%) in rev-vdW-DF2, 0.48 eV (56%) in RPBE. Of 5 differences over 0.3 eV between those cases, r²SCAN+rVV10 had the right sign in 3, and was off by 0.45 eV (55%) on average. One reference was measured in supercritical CO₂, and one is our slope through two measured rates. No barrier of a metal precursor, or on a nitride, was checked. As a rough test of energies, one molecule's ligand exchanges in r²SCAN+rVV10 released this share of a whole cycle's measured heat, which includes the film's condensation: 72% for Al₂O₃. These checks, and any counts of repeated searches, are from calculations in our DFT code, another code. On our DFT code's structures for 81 cases, VASP's barriers and energies differed from that code's by a mean 0.016 eV in r²SCAN+rVV10 (1.4% of their mean size), by 0.009 eV or less in HSE06-D3(BJ) and RPBE (under 1%), and by 0.031 eV in rev-vdW-DF2 (3%). In the 38 quickest of 64 cases that were repeated whole, r²SCAN+rVV10's values differed by a median 0.013 eV (1%). But three of those searches ended with another path or site, and had values up to fourfold, or 1.5 eV, apart. RPBE has no dispersion term, so can put a state that dispersion binds, as it does a large adsorbed molecule, far too high. The methods' agreement is therefore also counted without it."}, {"for": ["Zr"], "about": "Plane-wave PAW DFT on slabs in VASP 6.6.1, with no zero-point terms. A learned potential proposed the structures, r²SCAN+rVV10 converged them, and any other method is a single point on those. This sort of step missed our check against measurements. Against 4 measured apparent activation energies, of silanes with silica's OH and of water with Al–CH₃, with zero-point terms added, r²SCAN+rVV10 was off by 0.27 eV on average (31% of their mean size), and too low in 2. On the same structures the error was 0.26 eV (30%) in HSE06-D3(BJ), 0.28 eV (33%) in rev-vdW-DF2, 0.48 eV (56%) in RPBE. Of 5 differences over 0.3 eV between those cases, r²SCAN+rVV10 had the right sign in 3, and was off by 0.45 eV (55%) on average. One reference was measured in supercritical CO₂, and one is our slope through two measured rates. No barrier of a metal precursor, or on a nitride, was checked. As a rough test of energies, one molecule's ligand exchanges in r²SCAN+rVV10 released this share of a whole cycle's measured heat, which includes the film's condensation: 72% for Al₂O₃. These checks, and any counts of repeated searches, are from calculations in our DFT code, another code. On our DFT code's structures for 81 cases, VASP's barriers and energies differed from that code's by a mean 0.016 eV in r²SCAN+rVV10 (1.4% of their mean size), by 0.009 eV or less in HSE06-D3(BJ) and RPBE (under 1%), and by 0.031 eV in rev-vdW-DF2 (3%). In the 38 quickest of 64 cases that were repeated whole, r²SCAN+rVV10's values differed by a median 0.013 eV (1%). But three of those searches ended with another path or site, and had values up to fourfold, or 1.5 eV, apart. RPBE has no dispersion term, so can put a state that dispersion binds, as it does a large adsorbed molecule, far too high. The methods' agreement is therefore also counted without it. A value “on a cluster” is a hybrid's on the slab, corrected to the named method on a cluster that is cut from it, and so isn't independent of that hybrid's."}], "members": [{"member": "Sn", "r²SCAN+rVV10": -1.65, "HSE06-D3(BJ)": -1.58, "rev-vdW-DF2": -1.59, "RPBE": 0.02}, {"member": "Zr", "r²SCAN+rVV10": -1.65, "HSE06-D3(BJ)": -1.53, "rev-vdW-DF2": -1.52, "RPBE": 0.11, "ωB97M-V on a cluster": -1.55}], "agreement": {"margin": 0.03, "all methods but RPBE and ωB97M-V on a cluster": {"on_each_member's_sign": {"agree": 2, "disagree": 0}, "on_each_pair's_order": {"agree": 0, "disagree": 0, "too_close_to_tell": 1}}, "all methods": {"on_each_member's_sign": {"agree": 0, "disagree": 1, "too_close_to_tell": 1}, "on_each_pair's_order": {"agree": 0, "disagree": 0, "too_close_to_tell": 1}}, "HSE06-D3(BJ) against r²SCAN+rVV10": {"on_each_member's_sign": {"agree": 2, "disagree": 0}, "on_each_pair's_order": {"agree": 0, "disagree": 0, "too_close_to_tell": 1}, "mean_difference": 0.095, "mean_absolute_difference_as_percent_of_the_mean_size": 5.8, "mean_absolute_difference_in_changes_between_members_as_percent_of_their_mean_size": null}, "rev-vdW-DF2 against r²SCAN+rVV10": {"on_each_member's_sign": {"agree": 2, "disagree": 0}, "on_each_pair's_order": {"agree": 0, "disagree": 0, "too_close_to_tell": 1}, "mean_difference": 0.095, "mean_absolute_difference_as_percent_of_the_mean_size": 5.8, "mean_absolute_difference_in_changes_between_members_as_percent_of_their_mean_size": null}, "RPBE against r²SCAN+rVV10": {"on_each_member's_sign": {"agree": 0, "disagree": 1, "too_close_to_tell": 1}, "on_each_pair's_order": {"agree": 0, "disagree": 0, "too_close_to_tell": 1}, "mean_difference": 1.71, "mean_absolute_difference_as_percent_of_the_mean_size": 103.9, "mean_absolute_difference_in_changes_between_members_as_percent_of_their_mean_size": null}}}, {"quantity": "the reaction energy, in eV", "methods_and_checks": [{"for": ["Sn"], "about": "Plane-wave PAW DFT on slabs in VASP 6.6.1, with no zero-point terms. A learned potential proposed the structures, r²SCAN+rVV10 converged them, and any other method is a single point on those. This sort of step missed our check against measurements. Against 4 measured apparent activation energies, of silanes with silica's OH and of water with Al–CH₃, with zero-point terms added, r²SCAN+rVV10 was off by 0.27 eV on average (31% of their mean size), and too low in 2. On the same structures the error was 0.26 eV (30%) in HSE06-D3(BJ), 0.28 eV (33%) in rev-vdW-DF2, 0.48 eV (56%) in RPBE. Of 5 differences over 0.3 eV between those cases, r²SCAN+rVV10 had the right sign in 3, and was off by 0.45 eV (55%) on average. One reference was measured in supercritical CO₂, and one is our slope through two measured rates. No barrier of a metal precursor, or on a nitride, was checked. As a rough test of energies, one molecule's ligand exchanges in r²SCAN+rVV10 released this share of a whole cycle's measured heat, which includes the film's condensation: 72% for Al₂O₃. These checks, and any counts of repeated searches, are from calculations in our DFT code, another code. On our DFT code's structures for 81 cases, VASP's barriers and energies differed from that code's by a mean 0.016 eV in r²SCAN+rVV10 (1.4% of their mean size), by 0.009 eV or less in HSE06-D3(BJ) and RPBE (under 1%), and by 0.031 eV in rev-vdW-DF2 (3%). In the 38 quickest of 64 cases that were repeated whole, r²SCAN+rVV10's values differed by a median 0.013 eV (1%). But three of those searches ended with another path or site, and had values up to fourfold, or 1.5 eV, apart. RPBE has no dispersion term, so can put a state that dispersion binds, as it does a large adsorbed molecule, far too high. The methods' agreement is therefore also counted without it."}, {"for": ["Zr"], "about": "Plane-wave PAW DFT on slabs in VASP 6.6.1, with no zero-point terms. A learned potential proposed the structures, r²SCAN+rVV10 converged them, and any other method is a single point on those. This sort of step missed our check against measurements. Against 4 measured apparent activation energies, of silanes with silica's OH and of water with Al–CH₃, with zero-point terms added, r²SCAN+rVV10 was off by 0.27 eV on average (31% of their mean size), and too low in 2. On the same structures the error was 0.26 eV (30%) in HSE06-D3(BJ), 0.28 eV (33%) in rev-vdW-DF2, 0.48 eV (56%) in RPBE. Of 5 differences over 0.3 eV between those cases, r²SCAN+rVV10 had the right sign in 3, and was off by 0.45 eV (55%) on average. One reference was measured in supercritical CO₂, and one is our slope through two measured rates. No barrier of a metal precursor, or on a nitride, was checked. As a rough test of energies, one molecule's ligand exchanges in r²SCAN+rVV10 released this share of a whole cycle's measured heat, which includes the film's condensation: 72% for Al₂O₃. These checks, and any counts of repeated searches, are from calculations in our DFT code, another code. On our DFT code's structures for 81 cases, VASP's barriers and energies differed from that code's by a mean 0.016 eV in r²SCAN+rVV10 (1.4% of their mean size), by 0.009 eV or less in HSE06-D3(BJ) and RPBE (under 1%), and by 0.031 eV in rev-vdW-DF2 (3%). In the 38 quickest of 64 cases that were repeated whole, r²SCAN+rVV10's values differed by a median 0.013 eV (1%). But three of those searches ended with another path or site, and had values up to fourfold, or 1.5 eV, apart. RPBE has no dispersion term, so can put a state that dispersion binds, as it does a large adsorbed molecule, far too high. The methods' agreement is therefore also counted without it. A value “on a cluster” is a hybrid's on the slab, corrected to the named method on a cluster that is cut from it, and so isn't independent of that hybrid's."}], "members": [{"member": "Sn", "r²SCAN+rVV10": -1.44, "HSE06-D3(BJ)": -1.44, "rev-vdW-DF2": -1.36, "RPBE": -0.62}, {"member": "Zr", "note": "In RPBE another of its products lies lower.", "r²SCAN+rVV10": -1.58, "HSE06-D3(BJ)": -1.57, "rev-vdW-DF2": -1.4, "RPBE": -0.37}], "agreement": {"margin": 0.03, "all methods but RPBE": {"on_each_member's_sign": {"agree": 2, "disagree": 0}, "on_each_pair's_order": {"agree": 1, "disagree": 0}}, "all methods": {"on_each_member's_sign": {"agree": 2, "disagree": 0}, "on_each_pair's_order": {"agree": 0, "disagree": 1}}, "HSE06-D3(BJ) against r²SCAN+rVV10": {"on_each_member's_sign": {"agree": 2, "disagree": 0}, "on_each_pair's_order": {"agree": 1, "disagree": 0}, "mean_difference": 0.005, "mean_absolute_difference_as_percent_of_the_mean_size": 0.3, "mean_absolute_difference_in_changes_between_members_as_percent_of_their_mean_size": 7.1}, "rev-vdW-DF2 against r²SCAN+rVV10": {"on_each_member's_sign": {"agree": 2, "disagree": 0}, "on_each_pair's_order": {"agree": 1, "disagree": 0}, "mean_difference": 0.13, "mean_absolute_difference_as_percent_of_the_mean_size": 8.6, "mean_absolute_difference_in_changes_between_members_as_percent_of_their_mean_size": 71.4}, "RPBE against r²SCAN+rVV10": {"on_each_member's_sign": {"agree": 2, "disagree": 0}, "on_each_pair's_order": {"agree": 0, "disagree": 1}, "mean_difference": 1.01, "mean_absolute_difference_as_percent_of_the_mean_size": 67.2, "mean_absolute_difference_in_changes_between_members_as_percent_of_their_mean_size": 278.6}}}]}